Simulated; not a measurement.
{"formula": "TiV5Ru6", "space_group": "Immm", "property": "plasma frequency and Fermi velocity", "method": {"name": "r²SCAN", "program": "The DFT code and BoltzTraP2 26.3.1", "known_error": "In our tests on 28 metals, its plasma frequencies missed the measured ones by 13% in the median and were mostly too high, most of all in the magnets Fe and FeSn, at 1.7 and 2.6 times the measured."}, "notes": ["BoltzTraP2 interpolated the bands from 12926 irreducible k-points. The sums over the Fermi surface are at 300 K, without spin–orbit coupling. The plasma frequency is Drude's, unscreened. All electrons are taken to have one mean free path λ, which isn't calculated. Correlations that make electrons heavier are left out.", "These are the figures of the magnetic order that is given, and can change much with that order.", "The remaining notes are on the crystal's structure and ground state.", "r²SCAN can give a metal moments that are too large, or that the real one lacks, and can choose the wrong order."], "caution": "The crystal's structure or ground state is in some doubt; see the notes after the results.", "values": {"plasma_frequency_eV": 4.47, "rms_fermi_velocity_1e5_m_per_s": 3.46, "resistivity_times_mean_free_path_1e-16_ohm_m2": 9.82, "lowest_plasma_frequency_eV": 4.13, "highest_plasma_frequency_eV": 4.66, "resistivity_times_mean_free_path_along_best_axis_1e-16_ohm_m2": 8.7, "resistivity_times_mean_free_path_along_worst_axis_1e-16_ohm_m2": 12.0, "spin_polarisation_of_current_percent": 1}, "structure": {"cell": {"a": 4.242, "b": 6.013, "c": 12.783}, "sites": [["Ti", "2a", 0, 0, 0], ["V", "2d", 0.5, 0, 0.5], ["V", "4i", 0, 0, 0.332], ["V", "4j", 0.5, 0, 0.1711], ["Ru", "4h", 0, 0.2497, 0.5], ["Ru", "8l", 0, 0.2499, 0.1645]], "relaxed_in": "r²SCAN", "starting_structure": "a calculated one from the Alexandria database"}, "ground_state": {"method": "r²SCAN", "program": "dft", "energy_above_hull_meV_per_atom": 25, "magnetic_order": "ferromagnetic", "kind_of_order_is_decided_in_this_method": false}, "notes_on_the_results": {"notes": ["The plasma frequency is 4.66 eV along a, 4.58 along b and 4.13 along c, with a root mean square of 4.47.", "The resistivity times λ is 8.70 × 10⁻¹⁶ Ω m² along a, 9.33 along b and 12.0 along c, with a harmonic mean of 9.82.", "The mean plasma frequency is 3.18 eV for the majority spin and 3.13 eV for the minority spin, which add in squares. In these sums the two spins have 0.72 and 0.15 states per eV and atom, with root-mean-square velocities of 2.71 and 5.85 × 10⁵ m/s. With one relaxation time, the current's spin polarisation is 1%, in favour of the majority spin.", "The remaining notes are on the crystal's structure and ground state.", "The magnetic order is undecided, since the lowest states are too close to rank with confidence."]}, "run_times": {"this_property": ["r²SCAN single point with band energies, 54 runs (12 atoms, 512 k-points, spin-polarised): from 37 s (bands at 93 k-points) to 2.1 min (bands at 417 k-points) on 16 vCPUs (Intel Xeon), summing to 74 min.", "BoltzTraP2, band interpolation and Boltzmann transport, 4 runs (12 atoms): from 8 s (21 bands, 93 irreducible k-points) to 20 s (24 bands, 1,455 irreducible k-points) on 4 vCPUs (Intel Xeon), summing to 49 s.", "BoltzTraP2, band interpolation and Boltzmann transport, 2 runs (12 atoms, 24 bands): 72 s (4,232 irreducible k-points) and 9.0 min (12,926 irreducible k-points) on 32 vCPUs.", "Together these used 25 vCPU-hours."]}}